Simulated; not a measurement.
{"material": "amorphous SiO₂/largely crystalline HfO₂ with an oxide layer of 50% Ba and 50% Mg", "family": "dipole layers between amorphous silica and largely crystalline hafnia", "design": {"dopant": "Ba", "codopant": "Mg", "share": 50}, "added_cations_1e14_per_cm2": {"Ba": 3.63, "Mg": 3.63}, "method": "Learned potentials made this structure. NEP89 quenched the two films, and PET-MAD relaxed them, and then, with every mass set to 25 u, melted the middle of the stack at 5000 K, held it at 3200 K for 4.5 ps, cooled it to 1400 K in 9 ps and then to 100 K, and relaxed it. r²SCAN at 500 eV (PAW, Γ point, dipole correction) then relaxed it for up to 12 steps, towards 0.12 eV/Å. Atoms tagged 0 stayed where the potentials put them, and those tagged 2 moved as one body. The undoped stacks' and crystalline oxides' values were calculated beforehand in the DFT code, with the same PAW files. A threshold shift is the vacuum step of a blank, which is the same stack with a layer of HfO₂, less this stack's.", "check_against_measurements": "This method missed its check: for six elements, differences between mean shifts were 0.32 V off, where 0.25 was allowed and predicting no change gives 0.44. That supports a large change's direction, and not its size. The other quantities are unchecked. No measured shift was compared for Ba.", "limits": "There is no silicon channel, gate metal or fixed charge, and the layer was put at the interface by hand. The potentials have no explicit long-range electrostatics. PET-MAD's energies favour large dipoles more than r²SCAN's do, so it probably exaggerates differences between layers. The slab's free faces can set its gap. The melt's height is fixed by an assumed volume for each oxide, which the added thickness mostly repeats.", "note": "This is one small glass. Its step scatters from glass to glass by 0.6 to 1.2 V, depending on the layer, so only the mean of many is a prediction. A state's shares are as the DFT code divides it among the atoms, and another division would give other shares.", "zero_of_the_shifts": "The blank only adds HfO₂ to HfO₂, which should shift nothing, yet its vacuum step lies 0.26 ± 0.05 V from that of the stack with no layer, for an unknown cause. So the zero of these shifts is unsure by about that much, and those from the blank were mostly more negative than the measured ones.", "threshold_shift_of_all_cells_V": {"mean": -0.983, "standard_error": 0.074, "cells": 128, "mean_from_the_stack_with_no_layer": -0.718}, "r2SCAN": {"vacuum_step_hafnia_less_silica_eV": -0.197, "slab_gap_eV": 3.406, "highest_filled_state_shares": {"Si": 0.0, "O": 0.94, "Hf": 0.06, "Ba": 0.0, "Mg": 0.0}, "lowest_empty_state_shares": {"Si": 0.0, "O": 0.41, "Hf": 0.59, "Ba": 0.0, "Mg": 0.0}, "threshold_shift_V": -0.964, "largest_force_left_eV_per_angstrom": 0.451, "dopants": {"Ba": {"effective_coordination_number": 6.48, "oxygen_bond_angstrom": 2.712, "share_of_its_oxygens_on_Si": 0.7, "share_of_its_oxygens_on_Hf": 0.52}, "Mg": {"effective_coordination_number": 4.77, "oxygen_bond_angstrom": 2.06, "share_of_its_oxygens_on_Si": 0.69, "share_of_its_oxygens_on_Hf": 0.44}}, "Si_O_Si_bridges": 40, "oxygens_on_one_Si": 16, "O_O_bonds": 0}, "structure_from_the_learned_potentials": {"cell_angstrom": [10.5, 10.5, 29.0], "elements": "Si Si O O Si O Si O Si Si O O O O O O Si O O Si O O Si O O O O O Si O O O O Si O O Si Si O O Si O Si Si O O Si Si O O O O O O Si O O O O O O O Si O O Si O Si Si O O Si O O O O O O Hf O Hf O O O Hf O O O O O O O Hf O O Hf O O O Hf O Hf Hf Hf Hf O Hf O Hf Hf O Hf O O O O O Hf O O Hf Hf O O Hf Hf O O O O O O O O O Hf Hf O O O Hf O Hf Hf Ba O O Mg Ba O O Mg O Ba Mg O Mg O O Ba", "tags": "0101000011100001110111100100111111100110000111000101011000111001111011102221111221112111112212221111212212212112212121122121211112111222112111121111111111111111", "positions_angstrom": [[4.026, 0.804, 6.115], [9.108, 3.675, 10.33], [7.85, 9.579, 5.269], [7.872, 6.702, 9.917], [6.425, 9.243, 6.027], [7.815, 1.216, 8.483], [9.622, 6.257, 5.944], [5.628, 2.714, 8.763], [4.648, 7.671, 10.809], [2.888, 2.45, 10.446], [1.431, 5.392, 12.033], [0.784, 2.546, 5.424], [5.471, 4.987, 5.476], [0.204, 5.222, 5.244], [9.85, 6.064, 7.563], [5.294, 7.441, 9.325], [7.051, 2.314, 9.322], [2.211, 10.13, 9.79], [6.724, 6.075, 7.536], [6.524, 6.383, 9.121], [10.251, 4.629, 9.77], [3.658, 3.848, 10.228], [0.972, 4.596, 13.48], [9.876, 7.841, 5.598], [8.093, 5.905, 5.435], [4.59, 9.298, 10.857], [2.8, 4.302, 5.364], [1.184, 4.244, 7.437], [8.745, 8.916, 14.678], [6.941, 1.886, 10.889], [1.435, 6.271, 9.301], [2.175, 2.1, 9.045], [9.813, 2.24, 10.684], [4.773, 4.058, 9.043], [5.815, 5.043, 9.74], [3.598, 0.368, 7.649], [8.024, 10.09, 8.393], [1.553, 6.625, 10.932], [5.493, 6.987, 11.953], [4.524, 2.376, 5.959], [1.084, 0.961, 5.728], [5.212, 10.276, 5.643], [9.383, 9.387, 5.839], [2.999, 9.288, 14.054], [0.209, 5.743, 14.356], [3.922, 1.282, 10.888], [1.238, 4.073, 5.825], [2.177, 0.593, 8.438], [4.113, 4.438, 7.616], [6.054, 3.518, 13.058], [6.049, 7.687, 5.628], [3.079, 7.168, 11.03], [2.629, 0.649, 5.247], [1.799, 2.471, 11.608], [0.281, 2.089, 11.994], [6.734, 9.429, 7.629], [9.28, 9.691, 7.444], [1.032, 0.646, 7.315], [8.049, 3.573, 9.136], [2.761, 10.392, 15.224], [0.371, 7.735, 11.218], [10.432, 10.447, 5.146], [4.257, 4.004, 6.059], [0.016, 0.575, 12.478], [8.26, 3.982, 11.701], [3.344, 10.268, 11.037], [2.761, 10.041, 12.542], [0.467, 5.274, 8.457], [7.221, 2.755, 12.314], [8.413, 9.648, 9.914], [7.875, 1.558, 13.16], [6.55, 6.152, 5.942], [5.521, 9.818, 23.042], [7.986, 8.399, 21.699], [2.971, 9.942, 23.155], [4.669, 9.082, 17.037], [4.256, 10.196, 19.16], [0.202, 1.123, 21.098], [2.665, 2.968, 17.783], [10.494, 9.969, 23.198], [9.822, 1.395, 22.845], [1.754, 8.55, 17.195], [0.207, 8.301, 21.09], [6.7, 3.088, 19.524], [9.589, 4.732, 22.712], [9.282, 1.581, 17.31], [6.754, 4.674, 17.39], [1.078, 6.501, 19.42], [9.537, 2.952, 19.387], [0.285, 4.755, 21.078], [3.082, 6.599, 23.083], [8.01, 4.547, 21.528], [5.412, 1.46, 18.984], [0.586, 3.058, 22.992], [8.455, 6.425, 23.173], [6.742, 10.003, 21.472], [7.936, 10.033, 15.497], [7.219, 8.223, 17.602], [5.384, 5.074, 21.064], [4.53, 7.321, 16.073], [5.55, 1.343, 21.236], [0.938, 7.25, 15.582], [4.226, 8.281, 22.594], [1.915, 3.054, 21.466], [7.869, 6.512, 16.866], [2.738, 8.308, 21.179], [1.627, 10.005, 21.549], [9.122, 4.921, 17.745], [4.277, 1.095, 22.846], [0.028, 1.16, 18.914], [6.908, 6.545, 19.592], [9.648, 8.074, 22.75], [0.395, 6.484, 23.054], [4.703, 6.659, 18.139], [2.816, 4.846, 21.238], [6.128, 6.356, 15.523], [5.803, 1.785, 23.854], [5.616, 4.992, 19.024], [10.007, 7.273, 17.187], [8.673, 3.004, 23.554], [6.952, 6.373, 21.656], [0.233, 4.674, 18.903], [8.061, 0.915, 22.124], [1.55, 10.038, 19.366], [4.345, 4.982, 22.748], [2.964, 10.193, 17.582], [6.777, 10.22, 19.427], [2.808, 6.484, 15.673], [2.198, 3.894, 14.191], [3.502, 3.059, 22.917], [9.575, 9.858, 18.679], [6.719, 1.484, 17.444], [4.23, 3.423, 18.91], [5.574, 6.811, 23.03], [2.756, 1.19, 21.325], [1.709, 6.509, 21.485], [8.027, 3.102, 18.033], [5.439, 8.338, 20.916], [6.034, 4.338, 23.534], [1.449, 4.422, 17.331], [5.625, 8.44, 18.861], [10.455, 3.287, 13.086], [0.41, 8.322, 18.708], [6.863, 2.852, 22.614], [7.648, 6.294, 12.867], [8.674, 9.007, 13.006], [8.435, 7.363, 15.084], [8.449, 0.161, 11.841], [4.14, 5.188, 13.304], [4.052, 1.479, 17.256], [1.546, 2.91, 19.442], [9.303, 7.922, 10.03], [1.499, 1.279, 17.438], [5.706, 0.85, 15.078], [0.362, 9.053, 12.826], [10.359, 9.079, 14.926], [7.981, 10.255, 17.542], [1.834, 8.158, 13.873], [4.415, 8.564, 14.342], [0.187, 1.292, 15.177]]}, "structure_after_r2SCAN": {"cell_angstrom": [10.5, 10.5, 29.0], "elements": "Si Si O O Si O Si O Si Si O O O O O O Si O O Si O O Si O O O O O Si O O O O Si O O Si Si O O Si O Si Si O O Si Si O O O O O O Si O O O O O O O Si O O Si O Si Si O O Si O O O O O O Hf O Hf O O O Hf O O O O O O O Hf O O Hf O O O Hf O Hf Hf Hf Hf O Hf O Hf Hf O Hf O O O O O Hf O O Hf Hf O O Hf Hf O O O O O O O O O Hf Hf O O O Hf O Hf Hf Ba O O Mg Ba O O Mg O Ba Mg O Mg O O Ba", "tags": "0101000011100001110111100100111111100110000111000101011000111001111011102221111221112111112212221111212212212112212121122121211112111222112111121111111111111111", "positions_angstrom": [[4.026, 0.804, 6.115], [9.074, 3.763, 10.263], [7.85, 9.579, 5.269], [7.825, 6.732, 9.949], [6.425, 9.243, 6.027], [7.815, 1.216, 8.483], [9.622, 6.257, 5.944], [5.628, 2.714, 8.763], [4.632, 7.675, 10.788], [2.915, 2.456, 10.417], [1.55, 5.353, 12.066], [0.784, 2.546, 5.424], [5.471, 4.987, 5.476], [0.204, 5.222, 5.244], [9.85, 6.064, 7.563], [5.258, 7.438, 9.298], [7.066, 2.337, 9.274], [2.194, 10.067, 9.692], [6.724, 6.075, 7.536], [6.511, 6.402, 9.119], [10.19, 4.776, 9.796], [3.682, 3.847, 10.214], [0.936, 4.644, 13.492], [9.876, 7.841, 5.598], [8.093, 5.905, 5.435], [4.575, 9.301, 10.852], [2.8, 4.302, 5.364], [1.184, 4.244, 7.437], [8.666, 9.011, 14.343], [6.968, 1.898, 10.841], [1.542, 6.166, 9.297], [2.163, 2.096, 9.044], [9.86, 2.365, 10.55], [4.79, 4.068, 9.031], [5.825, 5.048, 9.732], [3.598, 0.368, 7.649], [8.024, 10.09, 8.393], [1.572, 6.579, 10.91], [5.477, 6.983, 11.921], [4.524, 2.376, 5.959], [1.084, 0.961, 5.728], [5.212, 10.276, 5.643], [9.383, 9.387, 5.839], [2.83, 9.528, 13.822], [0.127, 5.845, 14.19], [3.921, 1.253, 10.813], [1.238, 4.073, 5.825], [2.177, 0.593, 8.438], [4.113, 4.438, 7.616], [5.992, 3.449, 12.988], [6.049, 7.687, 5.628], [3.072, 7.186, 11.02], [2.629, 0.649, 5.247], [1.849, 2.517, 11.597], [0.303, 2.161, 11.86], [6.734, 9.429, 7.629], [9.28, 9.691, 7.444], [1.032, 0.646, 7.315], [8.043, 3.606, 9.057], [2.466, 10.718, 14.85], [0.375, 7.649, 11.205], [10.432, 10.447, 5.146], [4.257, 4.004, 6.059], [-0.029, 0.632, 12.239], [8.214, 4.028, 11.625], [3.305, 10.246, 10.908], [2.488, 10.078, 12.282], [0.467, 5.274, 8.457], [7.227, 2.801, 12.236], [8.359, 9.705, 9.924], [7.988, 1.671, 13.065], [6.55, 6.152, 5.942], [5.387, 10.423, 22.439], [7.853, 9.004, 21.097], [2.837, 10.547, 22.553], [4.389, 9.654, 16.52], [4.023, 10.851, 18.61], [0.098, 1.757, 20.514], [2.354, 3.663, 16.812], [10.36, 10.574, 22.596], [9.689, 2.0, 22.243], [1.605, 8.915, 16.779], [0.071, 8.905, 20.489], [6.395, 3.647, 19.0], [9.456, 5.338, 22.11], [8.972, 2.053, 16.868], [6.55, 5.154, 16.88], [1.025, 7.069, 18.906], [9.319, 3.507, 18.904], [0.146, 5.352, 20.498], [2.948, 7.204, 22.48], [7.877, 5.152, 20.926], [5.084, 2.122, 18.349], [0.452, 3.663, 22.389], [8.322, 7.03, 22.57], [6.608, 10.608, 20.87], [7.927, 10.272, 15.022], [6.902, 8.815, 17.071], [5.24, 5.719, 20.46], [4.476, 7.757, 15.664], [5.416, 1.948, 20.634], [0.952, 7.282, 15.488], [4.092, 8.886, 21.991], [1.782, 3.659, 20.864], [7.689, 6.939, 16.763], [2.605, 8.913, 20.577], [1.493, 10.61, 20.946], [8.963, 5.245, 17.088], [4.144, 1.7, 22.244], [-0.143, 1.784, 18.376], [7.016, 6.886, 18.911], [9.514, 8.679, 22.148], [0.262, 7.09, 22.452], [4.597, 7.267, 17.712], [2.682, 5.451, 20.636], [5.884, 6.669, 15.007], [5.669, 2.39, 23.251], [5.364, 5.509, 18.466], [9.762, 7.612, 17.057], [8.539, 3.61, 22.952], [6.818, 6.978, 21.053], [0.028, 5.305, 18.37], [7.928, 1.52, 21.522], [1.384, 10.672, 18.785], [4.211, 5.587, 22.145], [2.69, 10.766, 17.004], [6.579, 10.811, 18.846], [2.908, 6.663, 15.348], [2.046, 3.944, 14.458], [3.368, 3.664, 22.314], [9.434, 10.421, 18.154], [6.435, 2.027, 16.884], [3.962, 4.081, 18.013], [5.44, 7.416, 22.427], [2.622, 1.795, 20.722], [1.575, 7.114, 20.882], [7.806, 3.596, 17.56], [5.333, 8.87, 20.319], [5.9, 4.943, 22.931], [1.225, 5.386, 16.762], [5.342, 9.18, 18.297], [10.484, 3.345, 12.984], [0.246, 8.88, 18.292], [6.729, 3.457, 22.012], [7.554, 6.189, 12.968], [8.651, 8.98, 12.634], [8.25, 7.564, 14.89], [8.454, 0.288, 11.671], [4.118, 5.248, 13.264], [3.748, 2.031, 16.623], [1.36, 3.63, 18.707], [9.034, 8.028, 10.589], [1.22, 1.919, 16.822], [5.521, 1.065, 14.649], [0.412, 9.102, 12.652], [10.263, 9.091, 14.615], [7.784, 10.727, 17.101], [1.829, 8.252, 13.791], [4.355, 9.051, 13.98], [-0.287, 1.295, 14.833]]}, "run_times": ["melt and quench of 2 cells with the learned potential PET-MAD, 64 runs (160 atoms): 2,010 to 4,848 s each on 4 vCPUs (AMD EPYC, Intel Xeon).", "r²SCAN relaxation, 128 runs (160 atoms): 110 to 1,041 s each on 16 vCPUs (AMD EPYC, Intel Xeon).", "HSE06 single point, 4 runs (160 atoms): 398 to 559 s each on 16 vCPUs (AMD EPYC)."]}